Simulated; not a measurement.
{"formula": "SrLa4Se5", "space_group": "I4/mmm", "property": "relaxed structure and formation energy", "method": {"name": "r²SCAN+rVV10", "program": "dft", "known_error": "On compounds with a large volume per atom in our tests, it missed measured formation enthalpies by 0.06 eV per atom and volumes by 1.7% on average. Its competing phases and elements may have used one too. Put on one zero, their energies agreed within 0.13 meV per atom in nine of ten, but about one magnetic run in fifty ended in another state."}, "notes": ["A learned potential took the relaxation's first steps, and DFT finished it. No distortion of lower symmetry was looked for, except any that an order of spins or orbitals brings, so the crystal may be unstable against one.", "The hull is built from a list of measured and predicted phases of these elements, in the same method. Most of those were relaxed by a learned potential and then loosely by DFT, which in a few left the potential's cell as it was.", "The states at the Fermi level are averaged over about 0.1 eV.", "A label such as La1 counts that element's sites, in the structure's order.", "The formation energy is relative to fcc Sr (ferromagnetic in r²SCAN+rVV10, unlike the real metal; the moments lower that metal by about 8 meV per Sr atom), double hcp La and trigonal Se.", "Our list of phases has no other structure of this formula, so none was compared."], "values": {"formation_energy_eV_per_atom": -2.282, "energy_above_hull_meV_per_atom": 15, "cohesive_energy_eV_per_atom": 5.52, "band_gap_eV": 0.0, "states_at_fermi_level_per_eV_per_atom": 0.52, "unenhanced_sommerfeld_coefficient_mJ_per_K2_per_mol_of_atoms": 1.23, "density_g_per_cm3": 6.07, "volume_Å3_per_atom": 28.42, "magnetic_order": "none", "dimensions_of_bonding": 3, "is_polar": false, "nearest_neighbours_Å": {"La–Se": 3.02, "Sr–Se": 3.05}, "neighbours": {"Sr": "6 Se (4 at 3.05 and 2 at 3.06 Å) [SrSe₆ octahedron]", "La1": "6 Se (1 at 3.03, 4 at 3.05 and 1 at 3.07 Å) [LaSe₆ octahedron]", "La2": "6 Se (1 at 3.02, 4 at 3.05 and 1 at 3.11 Å) [LaSe₆ octahedron]", "Se1": "4 Sr at 3.05 Å and 2 La at 3.11 Å", "Se2": "5 La (4 at 3.05 and 1 at 3.07 Å) and 1 Sr at 3.06 Å", "Se3": "6 La (1 at 3.02, 1 at 3.03 and 4 at 3.05 Å)"}, "lowest_mixture_of_other_formulas": [{"formula": "LaSe", "space_group": "Fm-3m", "share_of_atoms": 0.8, "formation_energy_eV_per_atom": -2.274, "structure_is_from": "the Materials Project"}, {"formula": "SrSe", "space_group": "Fm-3m", "share_of_atoms": 0.2, "formation_energy_eV_per_atom": -2.388, "structure_is_from": "the Materials Project"}], "energy_above_that_mixture_meV_per_atom": 15}, "structure": {"cell": {"a": 4.311, "c": 30.59}, "sites": [["Sr", "2a", 0, 0, 0], ["La", "4e", 0, 0, 0.2005], ["La", "4e", 0, 0, 0.3983], ["Se", "2b", 0, 0, 0.5], ["Se", "4e", 0, 0, 0.1], ["Se", "4e", 0, 0, 0.2997]], "relaxed_in": "r²SCAN+rVV10", "before_relaxation": {"source": "a calculated one from the Alexandria database", "space_group": "I4/mmm", "cell": {"a": 4.329, "c": 30.736}, "sites": [["Sr", "2a", 0, 0, 0], ["La", "4e", 0, 0, 0.2006], ["La", "4e", 0, 0, 0.398], ["Se", "2b", 0, 0, 0.5], ["Se", "4e", 0, 0, 0.1002], ["Se", "4e", 0, 0, 0.2996]]}}, "notes_on_the_results": {"notes": ["Through its 6 Se, Sr shares edges with 4 Sr and 8 La, and corners with 4 Sr (Sr–Se–Sr 180°) and 2 La. Through its 6 Se, La1 shares edges with 12 La, and corners with 1 Sr and 5 La (La–Se–La 180°). Through its 6 Se, La2 shares edges with 4 Sr and 8 La, and corners with 6 La (La–Se–La 178 to 180°).", "The relaxed crystal is itself among the listed phases, one from Alexandria.", "No lower state came from starting with parallel or opposed spins."]}, "run_times": {"relaxation_and_ground_state": ["The learned potential PET-MAD, first guess at the structure, which DFT may not use (10 atoms): 11 s on 4 vCPUs (Intel Xeon).", "r²SCAN+rVV10 single point, 9 runs (10 atoms): from 17 s (128 k-points, light settings) to 31 s (128 k-points, spin-polarised, light settings) on 4 vCPUs, summing to 3.7 min.", "r²SCAN+rVV10 single point, 2 runs (20 atoms, 64 k-points, spin-polarised, light settings): 14 s each on 16 vCPUs.", "r²SCAN+rVV10 relaxation, 2 runs (10 atoms, 4 steps): 11 s (144 k-points) and 13 s (324 k-points) on 16 vCPUs (AMD EPYC).", "r²SCAN+rVV10 single point with band energies (10 atoms, 243 k-points, bands at 91 k-points): 21 s on 16 vCPUs (AMD EPYC).", "Together these used 35 vCPU-minutes."]}}